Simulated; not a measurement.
{"formula": "La2MgPd4Si3", "space_group": "P-4m2", "property": "plasma frequency and Fermi velocity", "method": {"name": "r²SCAN", "program": "The DFT code and BoltzTraP2 26.3.1", "known_error": "In our tests on 28 metals, its plasma frequencies missed the measured ones by 13% in the median and were mostly too high, most of all in the magnets Fe and FeSn, at 1.7 and 2.6 times the measured."}, "notes": ["BoltzTraP2 interpolated the bands from 276 irreducible k-points. The sums over the Fermi surface are at 300 K, without spin–orbit coupling. The plasma frequency is Drude's, unscreened. All electrons are taken to have one mean free path λ, which isn't calculated. Correlations that make electrons heavier are left out."], "values": {"plasma_frequency_eV": 3.78, "rms_fermi_velocity_1e5_m_per_s": 5.0, "resistivity_times_mean_free_path_1e-16_ohm_m2": 18.0, "lowest_plasma_frequency_eV": 2.37, "highest_plasma_frequency_eV": 4.32, "resistivity_times_mean_free_path_along_best_axis_1e-16_ohm_m2": 14.2, "resistivity_times_mean_free_path_along_worst_axis_1e-16_ohm_m2": 39.8}, "structure": {"cell": {"a": 4.3, "c": 10.227}, "sites": [["La", "2g", 0, 0.5, 0.2554], ["Mg", "1a", 0, 0, 0], ["Pd", "1c", 0.5, 0.5, 0.5], ["Pd", "1d", 0, 0, 0.5], ["Pd", "2g", 0, 0.5, 0.8636], ["Si", "1b", 0.5, 0.5, 0], ["Si", "2g", 0, 0.5, 0.6246]], "relaxed_in": "r²SCAN", "starting_structure": "a calculated one from the Alexandria database"}, "ground_state": {"method": "r²SCAN", "program": "dft", "energy_above_hull_meV_per_atom": 32, "magnetic_order": "none"}, "notes_on_the_results": {"notes": ["The plasma frequency is 4.32 eV in the ab plane and 2.37 along c, with a root mean square of 3.78. On their own k-mesh, these sums have 0.41 states per eV and atom at the Fermi level.", "The resistivity times λ is 14.2 × 10⁻¹⁶ Ω m² in the ab plane and 39.8 along c, with a harmonic mean of 18.0."]}, "run_times": {"this_property": ["r²SCAN single point with band energies (10 atoms, 256 k-points, bands at 50 k-points): 25 s on 4 vCPUs (AMD EPYC).", "r²SCAN single point with band energies, 4 runs (10 atoms, 256 k-points): from 13 s (bands at 126 k-points) to 27 s (bands at 320 k-points) on 16 vCPUs (AMD EPYC), summing to 87 s.", "BoltzTraP2, band interpolation and Boltzmann transport, 3 runs (10 atoms, 8 bands): from 3 s (276 irreducible k-points) to 4 s (126 irreducible k-points) on 4 vCPUs (AMD EPYC), summing to 11 s.", "Together these used 26 vCPU-minutes."]}}